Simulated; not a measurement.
{"formula": "CsAu2F7", "space_group": "C2/c", "property": "elastic stiffness", "method": {"name": "r²SCAN, from the stresses under small strains with the atoms relaxed, at 0 K", "program": "dft", "known_error": "In our tests of r²SCAN on semiconductors and insulators without moments, the bulk modulus was typically 6% from the measured one (167 crystals), and the shear modulus 4%, mostly too high (57)."}, "notes": ["The values leave out spin–orbit coupling.", "The remaining notes are on the crystal's structure and ground state.", "In our tests on compounds of Rh, Ir, Pd, Pt or Au with oxygen or a halogen, the gap in r²SCAN was typically 30 to 50% narrower than HSE06's, which may itself be too wide.", "With spin–orbit coupling a gap in r²SCAN is usually too narrow, so it needn't be nearer the real one than the gap without."], "caution": "Some of these results are doubtful; see the notes after them.", "structure": {"cell": {"a": 11.452, "b": 10.803, "c": 7.464, "beta": 125.14}, "sites": [["Cs", "4e", 0, 0.193, 0.25], ["Au", "8f", 0.1868, 0.3999, 0.8533], ["F", "4e", 0, 0.6805, 0.25], ["F", "8f", 0.1322, 0.0333, 0.0486], ["F", "8f", 0.1421, 0.453, 0.4478], ["F", "8f", 0.2328, 0.2509, 0.7628]], "relaxed_in": "r²SCAN", "starting_structure": "a calculated one from the Materials Project"}, "values": {"bulk_modulus_GPa": null, "shear_modulus_GPa": null, "young_modulus_GPa": null, "poisson_ratio": null, "elastically_stable": null, "elastic_constants_GPa": null, "density_g_per_cm3": 5.8}, "ground_state": {"method": "r²SCAN", "program": "dft", "energy_above_hull_meV_per_atom": 0, "magnetic_order": "none"}, "notes_on_the_results": {"notes": ["A strain of about 1% moves atoms by up to 0.18 Å, too far for the stresses to be taken as linear in it, so there are no reliable elastic constants. The crystal is very soft along that motion, or unstable. Atoms of the site F1, counting that element's sites in the structure's order, move furthest, one of them roughly along c, under the strain ε₅ = −1.5%, ε₆ = +1.5% (x along a and y in the plane of a and b).", "A linear fit to the stresses all the same gives, in GPa, C₁₁ = 46.4, C₁₂ = 7.9, C₁₃ = 9.6, C₂₂ = 21.7, C₂₃ = 16.1, C₃₃ = 20.3, C₄₄ = 6.8, C₅₅ = 3.6, C₆₆ = −0.7, C₁₅ = 2.0, C₂₅ = −1.3, C₃₅ = −1.8, C₄₆ = 4.0 (atoms relaxed under strains of about 1%, x along a and y in the plane of a and b). By those the crystal would be mechanically unstable, but such a fit can't show that it is. These numbers may be far off, and don't count as results."]}, "run_times": {"this_property": ["r²SCAN relaxation in a fixed cell for the elastic constants, 8 runs (20 atoms, 48 k-points): from 14 s (5 steps) to 35 s (8 steps) on 16 vCPUs (AMD EPYC), summing to 3.1 min."]}}